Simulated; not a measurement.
{"formula": "Sc6Sb2TeSe3", "space_group": "C2/m", "property": "orbital make-up of the electronic states", "method": {"name": "r²SCAN, with Löwdin's projections of the states", "program": "our DFT code", "known_error": "In our tests on 61 crystals, our DFT code and VASP agreed within 0.05 eV on a centre and 1 point on a share nine times in ten, but another choice of orbitals often changes a share by 10 to 60% of itself, and typically moves a centre by 0.1 eV, or by 0.3 for an early metal's d and 0.7 for a metal's p."}, "notes": ["Our DFT code projects the states on free atoms' orbitals, made orthogonal by Löwdin's method, and our own script averages over energy, so counts and shares are approximate.", "A shell's centre is the mean energy of the middle 80% of its filled states, over all its element's atoms, and its marks are the means around their 10% and 90% points. Its count includes its share of the bonds, so a formally empty shell has one too.", "Energies are from the Fermi level, and states are counted down to −17 eV. A shell may have gaps between its marks, so its centre is a mean and needn't be a level. Weight in a distant band can pull a mark far out, and the centre too.", "Densities of states are of both spins, and are converged to about 5%, except beside narrow peaks and in dips. Those at the Fermi level are averaged over about 0.1 eV, so beside a steep edge they take in its tail.", "The rest of the states lies in shells that aren't named, such as most elements' outer s, or in no orbital, as between the atoms. Most metals' empty p shells aren't projected on, so their neighbours' counts and shares take in part of that weight.", "The d shell of Sc is wide enough to take in part of the neighbours' states, so its weight in the filled states and at the Fermi level can be too high.", "These states are calculated without spin–orbit coupling, which would split Sb 5p, Se 4p and Te 5p."], "values": {"filled_shells": {"Sc 3d": {"electrons_per_atom": 1.9, "centre_eV": -2.94, "lower_mark_eV": -7.7, "upper_mark_eV": -0.3}, "Sb 5s": {"electrons_per_atom": 1.6, "centre_eV": -10.03, "lower_mark_eV": -10.6, "upper_mark_eV": -8.6}, "Sb 5p": {"electrons_per_atom": 4.0, "centre_eV": -3.04, "lower_mark_eV": -5.1, "upper_mark_eV": -1.8}, "Te 5s": {"electrons_per_atom": 1.7, "centre_eV": -12.63, "lower_mark_eV": -12.9, "upper_mark_eV": -11.6}, "Te 5p": {"electrons_per_atom": 4.7, "centre_eV": -4.19, "lower_mark_eV": -5.9, "upper_mark_eV": -2.6}, "Se 4p": {"electrons_per_atom": 4.7, "centre_eV": -5.23, "lower_mark_eV": -6.3, "upper_mark_eV": -3.9}}, "states_at_the_fermi_level_per_eV_per_atom": 0.49, "mean_states_per_eV_per_atom_in_ranges_from_the_fermi_level": {"−1.5 to 0 eV": 0.25, "−0.3 to 0 eV": 0.43, "0 to 0.3 eV": 0.58, "0 to 1.5 eV": 1.26}, "shares_at_the_fermi_level_percent": {"Sc 3d": 87, "Sb 5p": 3, "Se 4p": 2, "Te 5p": 1, "the rest": 7}, "states_at_the_fermi_level_per_eV_per_atom_of_its_element": {"Sc 3d": 0.84, "Sb 5s": 0.004, "Sb 5p": 0.092, "Te 5s": 0.005, "Te 5p": 0.067, "Se 4p": 0.04}}, "structure": {"cell": {"a": 17.513, "b": 3.999, "c": 8.049, "beta": 103.7}, "sites": [["Sc", "4i", 0.163, 0, 0.5913], ["Sc", "4i", 0.1748, 0, 0.0781], ["Sc", "4i", 0.4971, 0, 0.2731], ["Sb", "4i", 0.3334, 0, 0.6677], ["Te", "2a", 0, 0, 0], ["Se", "2c", 0, 0, 0.5], ["Se", "4i", 0.3354, 0, 0.1663]], "relaxed_in": "r²SCAN", "starting_structure": "a calculated one from the Alexandria database"}, "ground_state": {"method": "r²SCAN", "program": "our DFT code", "energy_above_hull_meV_per_atom": 45, "magnetic_order": "none"}, "notes_on_the_results": {"notes": ["Within 1.5 eV of the Fermi level the density of states, per eV and atom and averaged over about 0.1 eV, is highest (2.71) at the upper end of that range. Within 1.5 eV of the Fermi level it is lowest (0.11) at −1.25 eV."]}, "run_times": {"this_property": ["Our DFT code, r²SCAN single point with density of states (12 atoms, 405 k-points, 2,601-point k-mesh for the density of states): 98 s on 16 vCPUs (AMD EPYC)."]}}